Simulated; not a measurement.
{"formula": "RbCdScS3", "space_group": "P2_1/m", "property": "band gap", "method": {"name": "HSE06, without phonons or spin–orbit coupling, but for the values that name the coupling", "program": "dft", "known_error": "In our tests on 150 semiconductors to which it gave 1 to 4 eV, HSE06 missed the measured gap by 0.3 eV on average, and was up to about 1 eV too narrow in ionic ones."}, "values": {"band_gap_eV": 3.2, "gap_type": "direct", "valence_top_at": "Γ", "conduction_bottom_at": "Γ", "least_direct_gap_eV": 3.2, "band_gap_with_spin_orbit_eV": 3.19}, "structure": {"cell": {"a": 8.489, "b": 3.941, "c": 9.779, "beta": 109.79}, "sites": [["Rb", "2e", 0.23, 0.25, 0.2493], ["Cd", "2e", 0.0862, 0.25, 0.6182], ["Sc", "2e", 0.6677, 0.25, 0.123], ["S", "2e", 0.124, 0.25, 0.8783], ["S", "2e", 0.5238, 0.25, 0.8562], ["S", "2e", 0.7665, 0.25, 0.446]], "relaxed_in": "r²SCAN+rVV10", "starting_structure": "a calculated one from the Alexandria database"}, "ground_state": {"method": "r²SCAN+rVV10", "program": "dft", "energy_above_hull_meV_per_atom": 72, "band_gap_eV": 2.47, "magnetic_order": "none"}, "notes_on_the_results": {"notes": ["The gap with spin–orbit coupling is HSE06's, less the 0.01 eV that the coupling takes from the gap in r²SCAN on this structure."]}, "run_times": {"this_property": ["HSE06 single point with band energies (12 atoms, 48 k-points, bands at 6 k-points): 24 s on 16 vCPUs (Intel Xeon).", "r²SCAN single point, 2 runs (12 atoms): 7 s (36 k-points) and 9 s (120 k-points) on 4 vCPUs (AMD EPYC).", "r²SCAN single point with band energies (12 atoms, 36 k-points, bands at 85 k-points): 5 s on 16 vCPUs (AMD EPYC).", "r²SCAN single point with band energies (12 atoms, 36 k-points, bands at 22 k-points): 9 s on 4 vCPUs (AMD EPYC).", "r²SCAN+SOC single point with band energies (12 atoms, 36 k-points, with a search for the band edges over many further k-points): 17 s on 16 vCPUs (Intel Xeon).", "Together these used 14 vCPU-minutes.", "Of these, the runs added for a study of the band edges with spin–orbit coupling (methods run: r²SCAN, r²SCAN+SOC) used 7.5 vCPU-minutes.", "A calculation may also rest on runs that weren't added for it."]}}